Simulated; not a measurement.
{"fragment": "CH3CH2O", "formula": "C2H5O", "covered_by": "CH3*, 6 in the cell, or 5.9 a nm²", "face": "Ru(0001)", "about": "Part of a network of reactions for the thermal atomic layer deposition of Ru on itself. The slab was cut from the crystal at rev-vdW-DF2's lattice (a = 2.711, c = 4.276 Å), and is 6.4 Å thick, with its lowest 50% of atoms held. In rev-vdW-DF2's tests of this slab with Cl, CO and an adatom, a finer k-mesh than the energies' moved an energy of adsorption by up to 0.01 eV (0.5%), a wider cell (where the site was the same) by 0.01 eV (0.6%), and more held layers by 0.07 eV (3.3%), where the percentages are of those energies' mean size.", "method": "Plane-wave PAW DFT in our DFT code. rev-vdW-DF2 made the structures and vibrations, from starts that learned potentials proposed, and r²SCAN+rVV10, optB88-vdW and RPBE are single points on those structures. optB88-vdW is close kin to rev-vdW-DF2, so their agreement shows little. RPBE has no dispersion, so it binds large fragments too weakly, to the slab and to each other. A star marks what is adsorbed. Energies are electronic, with no zero-point energy unless they say so. PET-MAD ran with D3 dispersion. The slab is Ru64, with its lowest 32 atoms held, in a cell of 1.02 nm² by 25 Å, with a dipole correction. Its k-mesh is 2×2 shifted for structures and 3×3 shifted for energies, which are extrapolated from a Gaussian smearing of 0.2 eV. Each energy had a search for lower electronic states. rev-vdW-DF2's also tested for a magnet, and the other methods have spin only where it found one. In a bond or a structure the slab's atoms are marked (s) and the layer's (l), and z is from the slab's highest atom under the layer alone. Atoms count as bonded within 1.22 times the sum of their covalent radii plus 0.1 Å, and hollows of different stacking aren't told apart. Wavenumbers are with the slab held still, so by the reduced mass the stretch of a bond to one of its atoms is too low, by up to about half where that atom is much the lighter. The layer is held still too, so the stretch of a heavy atom's bond to one of its light atoms can be several times too low. The layer's copies are spectators, and whatever the equation names is added to them. Every structure has that same count, which stay whole on the slab but are arranged anew, and its energy is taken against the layer alone, as its own search arranged it, which needn't be the lowest way. What is added can squeeze the spectators into the rest of a small cell, which can cost more than on a wide face at this coverage. Only a metal atom that is added, bare or in a complex, may bond to spectators, and not if one of its ligands is their like. Any other bond to one counts as another species, and so as another step. Whether such a layer would form, or last at a process's temperature, isn't tested here.", "the_layer_alone_in_rev-vdW-DF2": {"copies_by_their_bonds": {"C to 3 Ru": 4, "C to 2 Ru": 2}}, "known_errors": ["Against 9 binding energies of H, O and small molecules on Ru, Rh and Ir, derived from measurements, the mean absolute error was 0.33 eV (29% of the mean size) in rev-vdW-DF2, 0.49 (43%) in r²SCAN+rVV10, 0.33 (29%) in optB88-vdW and 0.29 (25%) in RPBE. In rev-vdW-DF2, all of them were too strong. RPBE's error is mostly that of NH₃ and two alkanes, which it binds too weakly or not at all. In rev-vdW-DF2, 7 differences between them of over 0.2 eV (0.61 on average) were 25% off, and 100% had the right sign. So rev-vdW-DF2 missed our pass mark (0.2 eV and 25%, with differences under 50% off and 85% right in sign). Trends between faces are barely tested. No measured case had a halogen, a precursor or a large ligand, or was on Mo or a compound.", "That check is of clean faces. Among spectators only two values were checked, water's binding among O on Ru and CO's barrier to burning among O on Rh (with 0.44 of a layer, against the measured 0.5), and the mean absolute error was 0.18 eV (20% of the mean size) in rev-vdW-DF2, 0.33 (37%) in r²SCAN+rVV10, 0.18 (21%) in optB88-vdW and 0.27 (30%) in RPBE. These are too few for a pass.", "A lower arrangement may exist. A fragment that is no step's reactant has seldom had such a start.", "Of 161 random states and tops on covered faces, a search twice as long from another seed found one lower by over 0.1 eV for 29 (18%), by 1.12 eV at most, and only a higher one for 25. It found one for 1 of the 2 that had none.", "In 14 random cases with no spin in the narrower cells, VASP's r²SCAN+rVV10 gave the saddles' heights over their two ends within 0.008 eV of this program's on average (1.0% of their mean size), and 0.04 eV at worst."], "search": "The learned potential PET-MAD relaxed 72 starts, and then 32 changes to the lowest. Some were set aside, as a spectator broke up (4 starts); it broke up (1 start). Another learned potential relaxed the lowest again. DFT relaxed 5 of the proposed structures.", "reaction": "2 CH4(g) + H2O(g) → CH3CH2O* + 2.5 H2(g)", "its_energy_eV": {"covered": {"rev-vdW-DF2": 1.05, "r²SCAN+rVV10": 1.18, "optB88-vdW": 0.76, "RPBE": 2.14, "range": "1.38 eV, 108% of their mean size (0.42 eV without RPBE)", "signs": "agree"}, "clean": {"rev-vdW-DF2": 0.7, "r²SCAN+rVV10": 0.72, "optB88-vdW": 0.62, "RPBE": 1.83}}, "rise_from_the_clean_face_eV": {"rev-vdW-DF2": 0.35, "r²SCAN+rVV10": 0.46, "optB88-vdW": 0.14, "RPBE": 0.3, "range": "0.32 eV, 102% of their mean size (0.32 eV without RPBE)", "signs": "agree"}, "in_rev-vdW-DF2": {"bonded": "O to 3 Ru", "bonded_on_the_clean_face": "O to 3 Ru", "bonds_to_the_slab_Å": {"O8–Ru(s)": [2.15, 2.19, 2.23]}, "own_bonds_Å": {"C1–H2": 1.1, "C1–H3": 1.1, "C1–H4": 1.1, "C1–C5": 1.51, "C5–H6": 1.11, "C5–H7": 1.1, "C5–O8": 1.44}, "bader_charge_e": -0.5, "bader_charges_e": {"C1": 0.02, "H2": 0.0, "H3": 0.01, "H4": 0.01, "C5": 0.48, "H6": 0.01, "H7": 0.01, "O8": -1.04}, "work_function_eV": {"the_layer_alone": 3.84, "with_it": 3.87}, "wavenumbers_cm-1": "68 94 107 194 236 257 313 486 788 859 1004 1069 1119 1249 1325 1352 1426 1431 1451 2902 2936 2941 3005 3017", "to_the_nearest_spectators_Å": ["H2–H(l) 2.23", "H7–H(l) 2.43", "H7–H(l) 2.48"], "structure_Å": "C1 0.00 0.00 3.64; H2 -0.99 -0.46 3.53; H3 0.23 0.07 4.71; H4 -0.03 1.02 3.22; C5 1.06 -0.83 2.94; H6 1.04 -1.88 3.28; H7 2.07 -0.42 3.13; O8 0.85 -0.84 1.52; Ru(s) -0.53 -1.62 -0.05; Ru(s) 2.11 -1.59 -0.06; Ru(s) 0.77 0.70 -0.05; H(l) -2.38 0.51 2.08; H(l) 3.53 1.21 2.09; H(l) 3.75 -2.15 2.52"}, "run_times": ["a search for a fragment's layers with the learned potential PET-MAD (120 atoms): 2,572 s on 16 vCPUs (AMD EPYC).", "anneals by molecular dynamics, and relaxations with a learned potential, and not DFT (88 atoms): 100 s on one shared H100.", "relaxations with a learned potential, and not DFT, 2 runs (88 to 96 atoms): 2 s each on one shared H100.", "rev-vdW-DF2 relaxation of a slab in our DFT code, 9 runs (88 to 96 atoms): 51 to 403 s each on 16 vCPUs (AMD EPYC, Intel Xeon).", "rev-vdW-DF2 single point on a slab in our DFT code, with a search for lower electronic states, 5 runs (88 to 96 atoms): 25 to 416 s each on 16 vCPUs (AMD EPYC).", "a search for a fragment's poses with the learned potential PET-MAD (72 atoms): 322 s on 16 vCPUs (AMD EPYC).", "a search for a fragment's poses among spectators with the learned potential PET-MAD (96 atoms): 346 s on 16 vCPUs (AMD EPYC).", "r²SCAN+rVV10 single point on a slab in our DFT code, with a search for lower electronic states, 2 runs (88 to 96 atoms): 154 to 361 s each on 16 vCPUs (AMD EPYC, Intel Xeon).", "optB88-vdW single point on a slab in our DFT code, with a search for lower electronic states, 2 runs (88 to 96 atoms): 70 to 122 s each on 16 vCPUs (AMD EPYC, Intel Xeon).", "RPBE single point on a slab in our DFT code, with a search for lower electronic states, 2 runs (88 to 96 atoms): 59 to 62 s each on 16 vCPUs (AMD EPYC).", "rev-vdW-DF2 force constants of an adsorbate by finite differences in our DFT code, 2 runs (96 atoms): 488 to 727 s each on 16 vCPUs (AMD EPYC, Intel Xeon)."]}